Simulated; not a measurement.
{"formula": "Ga7S10", "space_group": "R32", "property": "Seebeck coefficient against doping and temperature", "of": {"carriers": "electrons"}, "method": {"name": "Boltzmann equation at a constant relaxation time, on r²SCAN's bands with spin–orbit coupling", "program": "The DFT code and BoltzTraP2 26.3.1", "known_error": "In our only tests with gaps over 1 eV in r²SCAN, on three oxides and TiCoSb, whose gaps reach 2.2 eV, it fell short of all 14 measured coefficients, typically by a third. Our checks add no k-points between the lines that a note describes, so a value can occasionally be off by several times what they show, above all where many bands cross near an edge, as in a supercell."}, "notes": ["Each mass is that of one parabolic band with as many electrons and the same conductivity or Seebeck coefficient.", "The values without an axis are for grains of all orientations side by side.", "While one sign of carrier conducts, the coefficient depends on how the relaxation time changes with energy, and not on its length. The second set of values has scattering in proportion to the density of states, which in doped crystals missed measurements by more, nearly always falling short, and sometimes had the wrong sign.", "The highest power factor is sought among the dopings of 10¹⁷ to 10²¹ per cm³ that give the coefficient the carriers' own sign, and leave the Fermi level within 0.5 eV of the gap.", "Doping only moves the Fermi level in the static crystal's bands, which is crude at 10²¹ per cm³. Phonon drag and polarons are left out, and whether the crystal can be so doped or so heated isn't calculated.", "The remaining notes are on the crystal's structure and ground state.", "The gap in r²SCAN is typically 20 to 30% too narrow, by our tests."], "values": {"net_doping_per_cm3": [1e+18, 1e+19, 1e+20, 1e+21], "seebeck_coefficient_microvolt_per_K": {"300 K": [-595, -398, -210, -55], "600 K": [-677, -478, -282, -96], "900 K": [-715, -517, -319, -126]}, "seebeck_coefficient_with_scattering_by_density_of_states_microvolt_per_K": {"300 K": [-520, -324, -144, -27], "600 K": [-621, -424, -230, -67], "900 K": [-675, -477, -281, -101]}, "seebeck_coefficient_by_axis_microvolt_per_K": {"a": {"300 K": [-618, -420, -231, -68], "600 K": [-695, -497, -299, -107], "900 K": [-726, -528, -330, -131]}, "c": {"300 K": [-584, -387, -199, -45], "600 K": [-665, -467, -270, -86], "900 K": [-707, -509, -311, -122]}}, "conductivity_over_relaxation_time_1e18_per_ohm_m_s": {"300 K": [0.025, 0.25, 2.4, 16], "600 K": [0.018, 0.18, 1.8, 13], "900 K": [0.014, 0.14, 1.4, 11]}, "conductivity_over_relaxation_time_by_axis_1e18_per_ohm_m_s": {"a": {"300 K": [0.013, 0.13, 1.3, 11], "600 K": [0.011, 0.11, 1.1, 9.0], "900 K": [0.009, 0.09, 0.89, 7.5]}, "c": {"300 K": [0.051, 0.5, 4.7, 28], "600 K": [0.034, 0.33, 3.2, 22], "900 K": [0.025, 0.25, 2.4, 18]}}, "fermi_level_above_the_conduction_band_bottom_eV": {"300 K": [-0.11, -0.05, 0.02, 0.13], "600 K": [-0.29, -0.17, -0.05, 0.11], "900 K": [-0.49, -0.31, -0.13, 0.08]}, "conductivity_mass_in_electron_masses": {"300 K": [1.1, 1.1, 1.2, 1.7], "600 K": [1.5, 1.5, 1.6, 2.1], "900 K": [2.0, 2.0, 2.0, 2.5]}, "seebeck_mass_in_electron_masses": {"300 K": [2.2, 2.2, 2.3, 1.9], "600 K": [2.1, 2.1, 2.0, 1.7], "900 K": [1.9, 1.9, 1.8, 1.6]}, "highest_power_factor_over_relaxation_time_1e10_W_per_m_K2_s": {"300 K": 12, "600 K": 18, "900 K": 21}, "doping_at_that_power_factor_per_cm3": {"300 K": 2e+20, "600 K": 3e+20, "900 K": 5e+20}, "seebeck_coefficient_at_that_power_factor_microvolt_per_K": {"300 K": -154, "600 K": -184, "900 K": -189}, "gap_of_these_bands_eV": 2.68}, "structure": {"cell": {"a": 12.852, "c": 16.15}, "sites": [["Ga", "6c", 0, 0, 0.0759], ["Ga", "18f", 0.0073, 0.4177, 0.7498], ["Ga", "18f", 0.0781, 0.1937, 0.2732], ["S", "6c", 0, 0, 0.3257], ["S", "9d", 0.5796, 0, 0], ["S", "9e", 0.1835, 0, 0.5], ["S", "18f", 0.0322, 0.4632, 0.3889], ["S", "18f", 0.0638, 0.8754, 0.1338]], "relaxed_in": "r²SCAN", "starting_structure": "a guess, made by putting other elements into another crystal's structure, and relaxing or resizing it with learned potentials"}, "ground_state": {"method": "r²SCAN", "program": "dft", "energy_above_hull_meV_per_atom": 5, "magnetic_order": "none"}, "notes_on_the_results": {"notes": ["The bands have a gap of 2.68 eV, against a gap of 2.69 eV without spin–orbit coupling.", "Within 0.3 eV of their bottom, the conduction bands have minima at a point near k = (0.02, 0, 0.77) (2 valleys, in one spin–orbit branch), at a point near k = (0.02, 0, 0.77) (2 valleys, in one spin–orbit branch, 0.02 eV higher), at Γ (one valley, 0.07 eV higher), at the zone-boundary point k = (0.5, 0, 0.5) (3 valleys, 0.13 eV higher) and further off at other points. Here k is in the reciprocal axes of the conventional cell. Valleys with a barrier of under 15 meV between them count as one. Where the coupling parts the spins, a valley that is named for a point may lie beside it. Where two bands cross, the interpolation can make the crossing look like a valley.", "The sums count the calculated bands' states within 1.2 eV of the band edges, with BoltzTraP2's limit on the Fermi function's argument (fd._FD_XMAX) set to 60. For the second set, our script finds the mean squared velocity at each energy in bins of 0.005 meV, on up to eight randomly shifted k-meshes.", "BoltzTraP2 interpolated the bands from 366 k-points that symmetry leaves distinct, and misses further points near the edges by about 1 meV. The crystal's lattice planes lie up to 9.2 Å apart, so each k-point near a band edge was put on a line of 12 across the zone, at right angles to those planes. As a check, the sums were repeated with lines of half as many, with other random shifts. That changes the given tables of Seebeck coefficients and conductivities by 1% or less, with a coefficient's size taken as at least 86 μV/K and at most 500."]}, "run_times": {"this_property": ["r²SCAN+SOC single point with band energies, 3 runs (34 atoms, 3×3×3 k-mesh): from 72 s (bands at 12 k-points) to 6.2 min (bands at 91 k-points) on 16 vCPUs, summing to 10 min.", "r²SCAN+SOC single point with band energies, 2 runs (34 atoms, 3×3×3 k-mesh, bands at 111 k-points): 6.6 to 19 min each on 16 vCPUs (Intel Xeon).", "BoltzTraP2, band interpolation and Boltzmann transport, 2 runs (34 atoms, 42 bands): 23 s (366 irreducible k-points) and 26 s (323 irreducible k-points) on 4 vCPUs (AMD EPYC).", "BoltzTraP2, band interpolation and search for valleys (34 atoms, 42 bands, 150 irreducible k-points): 4 s on 4 vCPUs (AMD EPYC).", "Together these used 9.6 vCPU-hours."]}}